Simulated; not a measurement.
{"formula": "CuAlSe2", "space_group": "I-42d", "property": "Bader charges", "method": {"name": "r²SCAN, with Bader's analysis of the density", "program": "our DFT code", "known_error": "In our tests on over 100 crystals, our DFT code's and VASP's mean charges of an element differed by 0.01 e in the median, and by about 0.3 e at most, in perchlorates, where our DFT code's match a calculation with all the electrons."}, "notes": ["A Bader charge is not an oxidation state: in a salt it's usually smaller, and in an alloy it also counts how the atoms share the space.", "Our own script averages the atoms' charges, and gives any maximum of the density on a bond between two like atoms of a non-metal or metalloid to those atoms.", "The remaining notes are on the crystal's structure and ground state.", "r²SCAN puts Cu's and Ag's filled d levels too high, so such a compound's gap is typically 0.6 to 1.1 eV too narrow, and can close."], "values": {"mean_charges_e": {"Cu": 0.42, "Al": 2.21, "Se": -1.31}, "mean_basin_volumes_Å3": {"Cu": 15.3, "Al": 6.4, "Se": 32.4}}, "structure": {"cell": {"a": 5.595, "c": 11.046}, "sites": [["Cu", "4a", 0, 0, 0], ["Al", "4b", 0, 0, 0.5], ["Se", "8d", 0.2526, 0.25, 0.125]], "relaxed_in": "r²SCAN", "starting_structure": "a measured one from the Crystallography Open Database"}, "ground_state": {"method": "r²SCAN", "program": "our DFT code", "energy_above_hull_meV_per_atom": 0, "magnetic_order": "none"}, "run_times": {"this_property": ["Our DFT code, r²SCAN single point with Bader charges (8 atoms, 245 k-points): 16 s on 4 vCPUs (AMD EPYC)."]}}